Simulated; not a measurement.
{"formula": "Y3Pd2Ga4", "space_group": "C2/m", "property": "plasma frequency and Fermi velocity", "method": {"name": "r²SCAN", "program": "The DFT code and BoltzTraP2 26.3.1", "known_error": "In our tests on 28 metals, its plasma frequencies missed the measured ones by 13% in the median and were mostly too high, most of all in the magnets Fe and FeSn, at 1.7 and 2.6 times the measured."}, "notes": ["BoltzTraP2 interpolated the bands from 853 irreducible k-points. The sums over the Fermi surface are at 300 K, without spin–orbit coupling. The plasma frequency is Drude's, unscreened. All electrons are taken to have one mean free path λ, which isn't calculated. Correlations that make electrons heavier are left out."], "values": {"plasma_frequency_eV": 3.6, "rms_fermi_velocity_1e5_m_per_s": 4.54, "resistivity_times_mean_free_path_1e-16_ohm_m2": 18.5, "lowest_plasma_frequency_eV": 2.77, "highest_plasma_frequency_eV": 4.53, "resistivity_times_mean_free_path_along_best_axis_1e-16_ohm_m2": 12.5, "resistivity_times_mean_free_path_along_worst_axis_1e-16_ohm_m2": 27.1}, "structure": {"cell": {"a": 10.522, "b": 4.257, "c": 8.416, "beta": 103.33}, "sites": [["Y", "2a", 0, 0, 0], ["Y", "4i", 0.3763, 0, 0.6254], ["Pd", "4i", 0.3071, 0, 0.2421], ["Ga", "4i", 0.081, 0, 0.6492], ["Ga", "4i", 0.2951, 0, 0.9321]], "relaxed_in": "r²SCAN", "starting_structure": "a calculated one from the Alexandria database"}, "ground_state": {"method": "r²SCAN", "program": "dft", "energy_above_hull_meV_per_atom": 89, "magnetic_order": "none"}, "notes_on_the_results": {"notes": ["The plasma frequency is 4.53 eV along b, 3.26 at 21° from the normal to the ab plane and 2.77 at 13° from [10−1], with a root mean square of 3.60. On their own k-mesh, these sums have 0.49 states per eV and atom at the Fermi level.", "The resistivity times λ is 12.5 × 10⁻¹⁶ Ω m² along b, 22.1 at 6° from the normal to the ab plane and 27.1 at 6° from a, with a harmonic mean of 18.5.", "The remaining notes are on the crystal's structure and ground state.", "Another structure of this formula, one from Alexandria in space group C2/m too but with its atoms arranged differently, lies 88 meV per atom below the crystal."]}, "run_times": {"this_property": ["r²SCAN single point with band energies, 5 runs (9 atoms, 240 k-points): from 15 s (bands at 128 k-points) to 28 s (bands at 853 k-points) on 16 vCPUs (Intel Xeon), summing to 1.9 min.", "BoltzTraP2, band interpolation and Boltzmann transport, 3 runs (9 atoms, 5 bands): from 4 s (128 irreducible k-points) to 8 s (853 irreducible k-points) on 4 vCPUs (AMD EPYC), summing to 17 s.", "Together these used 32 vCPU-minutes."]}}